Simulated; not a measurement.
{"formula": "SiC", "space_group": "P6_3mc", "property": "point defect", "of": {"defect": "P on C's site", "site": ["C", "2a", 0, 0, 0.297]}, "method": {"name": "HSE06 supercell at one k-point, with the atoms held where r²SCAN left them after a search in PBEsol, and corrected for its size", "program": "VASP 6.6.1, with our DFT code for the band gap and the permittivities, and pydefect 0.10.1 for the correction", "known_error": "Twenty donors' levels were 0.13 eV from measured ones on average, but the eight deeper than 0.1 eV were 0.3 off and the worst 1.2."}, "notes": ["Only the nearest neighbours are listed, so longer bonds may be left out.", "The remaining notes are on the crystal's structure and ground state.", "The gap in r²SCAN is typically 20 to 30% too narrow, by our tests."], "caution": "Some of these results are doubtful; see the notes after them.", "values": {"host_band_gap_eV": 2.87, "stable_charges": [1, 0], "further_charges_may_be_stable": true, "transition_levels": [{"charges": "+1/0", "above_valence_band_eV": null, "below_conduction_band_eV": null}]}, "structure": {"cell": {"a": 3.078, "c": 40.289}, "sites": [["Si", "2a", 0, 0, 0], ["Si", "2a", 0, 0, 0.125], ["Si", "2a", 0, 0, 0.2501], ["Si", "2b", "1/3", "2/3", 0.0625], ["Si", "2b", "1/3", "2/3", 0.3125], ["Si", "2b", "1/3", "2/3", 0.4376], ["Si", "2b", "1/3", "2/3", 0.6876], ["Si", "2b", "1/3", "2/3", 0.8751], ["C", "2a", 0, 0, 0.0469], ["C", "2a", 0, 0, 0.1719], ["C", "2a", 0, 0, 0.297], ["C", "2b", "1/3", "2/3", 0.1095], ["C", "2b", "1/3", "2/3", 0.3594], ["C", "2b", "1/3", "2/3", 0.4844], ["C", "2b", "1/3", "2/3", 0.7346], ["C", "2b", "1/3", "2/3", 0.9221]], "relaxed_in": "r²SCAN", "starting_structure": "a calculated one from the Materials Project"}, "ground_state": {"method": "r²SCAN", "program": "our DFT code", "energy_above_hull_meV_per_atom": 0, "magnetic_order": "none"}, "notes_on_the_results": {"notes": ["Charges from +1 to −1 were calculated, in a supercell of 288 atoms whose images lie 9.2 Å apart. There, at one mean-value k-point, away from Γ, VASP relaxed twelve defect structures with PBEsol, and then, with r²SCAN, the best at each charge that the defect held. A relaxation stops, often at its first step in the second functional, once it is predicted to gain under 4 meV more in the first or 8 meV in the second, and that gain is counted. One that runs out of steps may have up to 50 meV left. The size correction (after Kumagai and Oba) uses a static permittivity of 9.8 to 10.3 by axis. Of three sites it is on the one that is lowest at a charge of +1, by 0.03 and 0.05 eV in PBEsol. Its other charges were started only there, and on another site its levels may differ. Of the eight sites that C has, only three were calculated.", "VASP then ran HSE06 on three of the defect's structures and on the perfect cell, with the atoms held. Those are the states that were stable in r²SCAN or might become so, and the hybrid hasn't tested any other charge. The valence-band top is the perfect cell's highest level, moved by r²SCAN's step from its k-point to the true top, and the gap of 2.9 eV is HSE06's by our DFT code.", "A carrier is widely spread in the hybrid. In so small a cell its exchange with itself and the size correction then make its level too deep, so that isn't settled.", "As the Fermi level rises through the gap, the defect's charge goes from +1 to 0. (+1/0) isn't settled, and came out 2.76 eV above the valence-band top and 0.11 eV below the conduction-band bottom. No negative state was found to be stable in the gap (though the crossing (0/−1) lies only 0.13 eV inside the conduction band).", "Counting from the valence-band top, the study from r²SCAN's energies, in the same gap, has (+1/0) shallow, about 0.07 eV from the conduction-band bottom by a hydrogen-like model.", "At a charge of +1, it has 4 Si at 2.12 to 2.15 Å, where C had 4 Si at 1.89 Å. At a charge of 0, with one unpaired electron, it has 4 Si at 2.14 Å, where C had 4 Si at 1.89 Å.", "At a charge of 0 a carrier has a wide orbital, which in so small a cell gains up to 0.04 eV too much by exchange with itself, so it may be bound that much less.", "At a charge of −1 the extra electrons spread widely from each of the search's usual starting structures that settled in PBEsol, whose conduction band lies too low. So four distorted starting structures were relaxed again at a k-point where that band lies 0.50 eV higher. None gave a settled structure with those electrons localised in the gap. A DX centre isn't ruled out.", "HSE06 often makes so wide a gap too narrow, by a few tenths of an eV or, in the widest, by over 2 eV, so levels may lie further from one edge or both than is given, and one just inside the true gap may be missed.", "The remaining notes are on the crystal's structure and ground state.", "One structure of this formula that might lie lower, SiC (a second form in space group R3m, with 98 atoms in its primitive cell), went uncalculated, so the energy above the hull may be too low."]}, "run_times": {"this_property": ["Our DFT code, r²SCAN single point (32 atoms, 64 k-points): 8 s on 4 vCPUs (AMD EPYC).", "Our DFT code, HSE06 single point (32 atoms, 64 k-points): 62 s on 16 vCPUs (AMD EPYC).", "Our DFT code, r²SCAN single point with band energies (32 atoms, 100 k-points, bands at 4 k-points): 11 s on 4 vCPUs (AMD EPYC).", "Our DFT code, r²SCAN DFPT Γ-point phonons, permittivity and Born charges with their ground state (32 atoms, 64 k-points, further k-points of its own for the field's response): 94 s on 16 vCPUs (AMD EPYC).", "pydefect, finite-size charge corrections, 14 runs: 3 to 7 s each on 4 vCPUs, summing to 63 s.", "Its runs, timed or not, include those on the perfect crystal, and the semilocal search for the defect's structures."]}}